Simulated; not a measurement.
{"formula": "Ca3LaV4O12", "space_group": "Pm", "property": "altermagnetism and spin splitting", "method": {"name": "r²SCAN+U (U = 1 eV on V)", "program": "The DFT code and BoltzTraP2 26.3.1", "known_error": "Its classing of a given order agreed with a second analysis for all 137 antiferromagnets in our tests, and r²SCAN overstated the largest splitting by 40% in the one metal that we set against photoemission (Yang et al., arXiv:2405.12575)."}, "notes": ["In the calculated order, spins are opposed in all of the V1–V1 pairs at 3.77 Å and in all of the V2–V2 pairs at 3.78 Å. An element's sites are numbered as they come in the structure. The real crystal's pattern can be another.", "A mean splitting is over a k-mesh with points where symmetry allows no splitting, which in our tests made it typically 5% too low, and can hide most of a small one.", "The remaining notes are on the crystal's structure and ground state.", "r²SCAN+U can choose the wrong magnetic order, or give one to a crystal that really has none.", "A U can give moments to a compound with one d electron that really has none, as it does the metal SrVO₃, and VO₂, whose ions really pair."], "caution": "Some of these results are doubtful; see the notes after them.", "structure": {"cell": {"a": 5.357, "b": 7.726, "c": 5.362, "beta": 90}, "sites": [["Ca", "1a", 0, 0, 0], ["Ca", "1a", 0.4921, 0, 0.5038], ["Ca", "1b", 0.5023, 0.5, 0.5664], ["La", "1b", 0.9923, 0.5, 0.0583], ["V", "2c", 0.4956, 0.2441, 0.034], ["V", "2c", 0.9964, 0.2444, 0.5339], ["O", "1a", 0.5666, 0, 0.0592], ["O", "1a", 0.9247, 0, 0.5476], ["O", "1b", 0.0651, 0.5, 0.5314], ["O", "1b", 0.4384, 0.5, 0.0145], ["O", "2c", 0.2021, 0.2166, 0.2559], ["O", "2c", 0.2848, 0.2131, 0.7604], ["O", "2c", 0.704, 0.2874, 0.3131], ["O", "2c", 0.7847, 0.2771, 0.8124]], "relaxed_in": "r²SCAN+U (U = 1 eV on V)", "starting_structure": "a guess, made by putting other elements into another crystal's structure, and relaxing or resizing it with learned potentials"}, "values": {"is_altermagnet": true, "largest_spin_moment_within_a_sphere_μB": 0.96, "wave_type": "d", "mean_splitting_in_the_top_1_eV_of_filled_states_eV": 0.004, "mean_splitting_in_the_bottom_1_eV_of_empty_states_eV": 0.003, "largest_splitting_in_those_filled_states_eV": 0.027, "largest_spin_polarisation_of_a_current_percent": null, "is_clearly_below_other_sorts_of_order": true, "best_other_order_less_best_altermagnet_meV_per_magnetic_atom": 12}, "ground_state": {"method": "r²SCAN+U", "program": "dft", "energy_above_hull_meV_per_atom": 0, "magnetic_order": "antiferromagnetic"}, "notes_on_the_results": {"notes": ["It is an altermagnet, of d-wave type. No translation or inversion takes one spin's atoms to the other's, but a mirror does. So the two spins' bands are split, with a sign that changes across two surfaces through Γ. Of the orders that were searched, the best that isn't an altermagnet lies 12 meV per V higher. That compares the best order of each sort on the structure and k-points of the search's rougher runs, and so leaves out what each gains by relaxing. An order that alternates from cell to cell is no altermagnet. For each of the 7 distinct ways to double the cell, the one that is most like this order was also run, with no atom moved from this order's own relaxed structure. The lowest of those, which alternates across the (010) planes, lies 13 meV per V higher. The energy that is given for the best other order counts the lowest of the doubled cells too.", "The splittings leave out spin–orbit coupling, and are between each band and the same band of the other spin at its k-point. The largest splitting found in the top 1 eV of the filled states is 0.027 eV, between −0.93 and −0.91 eV from the Fermi level, at a point near k = (0.33, 0.25, −0.42). Bands are paired in order of energy, which understates a splitting where they cross. By BoltzTraP2, at 300 K and with one relaxation time for both spins, a current is polarised by 0% at most, which is less than the k-mesh resolves. Here k is in the reciprocal axes of the conventional cell.", "The remaining notes are on the crystal's structure and ground state.", "The crystal comes out as a metal with its U, which suits insulators: a U favours moments, and an order of charges or orbitals that would open a gap can be missed."]}, "run_times": {"this_property": ["BoltzTraP2, band interpolation and Boltzmann transport for one spin (20 atoms, 2 bands, 436 irreducible k-points): 2 s on 16 vCPUs (Intel Xeon).", "r²SCAN+U single point, 8 runs (spin-polarised): from 52 s (20 atoms, 192 k-points) to 2.1 min (40 atoms, 96 k-points) on 16 vCPUs (AMD EPYC), summing to 12 min.", "Together these used 3.2 vCPU-hours."]}}